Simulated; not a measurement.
{"film": "amorphous In–Ga–Zn oxide (In:Ga:Zn = 1:1:4)", "defect": "one added H", "method": "Plane-wave PAW DFT in VASP 6.6.1, with the potentials In_d, Ga_d_GW, Zn, O and H, at 450 eV, in a periodic amorphous cell of about 72 metal atoms, made self-consistent at the one k-point (¼, ¼, ¼). Each run begins with a rough one in PBEsol, which in a charged cell gives a BRMIX warning, as it starts from neutral atoms. Every run is a single point at a structure that r²SCAN relaxed in our DFT code, in a cell that a learned potential had quenched. A defect's structure is a minimum from a search about one site. It needn't be the lowest there, nor its charge the stable one. The cell has one defect for about 100 O, and a uniform background cancels any charge. Its O are matched to the perfect film's by the least movement, which also names any vacant site, and a distance from the defect is from the nearest of that site and its H. r²SCAN and LAK are meta-GGAs, and HSE06 is a screened hybrid. A quadrupole coupling, as NMR sees it, is C_Q = eQV_zz/h, where V_zz is the largest principal value in size of the electric field gradient at the nucleus, with the atoms at rest and no spin. η is that tensor's asymmetry, from 0 to 1, and near 1 the sign of C_Q means little. Q is 2.85783 for ²H, −25.58 for ¹⁷O, 772 for ¹¹⁵In, 107 for ⁷¹Ga and 122 for ⁶⁷Zn, in mb (Pyykkö, Mol. Phys. 116, 1328, 2018), the last good to 8%. The cores are frozen, so their polarisation is left out. The atoms described are any H, any hydroxyl's O, the nearest metal to any H on metal and, where electrons are trapped, the nearby metal or pair of metals whose spheres gain most s electrons in r²SCAN. Beside an H, those must also match the metals that hold the electrons in our DFT code. If that leaves no O or no metal, the most changed one is added, which is that within 4 Å whose 1s level the defect moves most, up or down. In, Ga and Zn count as bonded to O within 2.65, 2.35 and 2.5 Å, and to H within 2.45, 2.2 and 2.25, and H to O within 1.3.", "film's_making": "The film is modelled by 6 cubic, periodic and stoichiometric cells of 156 atoms, with no surface and no hydrogen of their own. A learned potential cooled each from a melt, at 10 K/ps from 1,900 to 700 K, at no pressure. 2 more of this film's cells were dropped for beginning to crystallise. r²SCAN relaxed the cells to zero pressure, though a cube keeps a shear stress of about 1 GPa, and aged them: it put a vacancy (neutral, and +2) or a proton at each O, or a hydride beside each metal atom, relaxed, undid that and relaxed again, and kept any form that was over 0.04 eV lower with no O–O or metal–metal bond. A wider search can still find lower ones. A sputtered or ALD film isn't made so, and its structure may differ.", "known_errors": "Against PySCF's r²SCAN with all electrons in 11 small molecules, the gradients at In, Ga and Zn were on average 10 to 12% too small with the usual potentials, and 2 to 4% with semicore ones, which free the next s and p shells. With either they were about 4% too small at O, and 3% too large at H. In four cells of amorphous InGaZnO₄, semicore potentials raised In's by 10%, Ga's by 9% and Zn's by 4%. No value here is corrected for that. In five defects' cells with the usual potentials, a cutoff of 600 eV or four k-points moved an element's in r²SCAN by under 1% on average. No larger cell was tried, and no second code has repeated a film.", "lab_check": "Against seven measured couplings of Zn, Ga and O in crystalline oxides and hydroxides, r²SCAN's median miss was 20%, which misses our bar of 15%, LAK's 20% and HSE06's 18%. r²SCAN's were 20 to 26% too small at three Ga, 43% at the one Zn, and up to 17% too large at three O. With semicore potentials, which we tried afterwards, its median miss was 18%. We found none at In or H, or in a film.", "series": "Quadrupole couplings: added H atoms in amorphous In–Ga–Zn oxide (In:Ga:Zn = 1:1:4)", "cell": {"name": "cell 6, site 94", "atoms_with_no_defect": "In12 Ga12 Zn48 O84", "side_Å": 12.51, "film's_density_g/cm³": 5.7}, "charge": "−1", "hydrogen_is": "H on metal", "atoms_within_4_Å_of_the_defect_or_described_below,_by_their_numbers_in_this_cell,_xyz_in_Å": "H 156: 0.00 0.00 0.00; Zn 50: -0.35 -1.51 -0.33; Ga 16: 0.21 2.08 -0.76; O 112: -0.89 2.27 0.87; Ga 18: -0.15 1.28 2.31; O 146: 1.57 1.27 -1.72; O 152: -1.30 1.88 -1.76; O 154: 1.58 1.49 1.90; O 131: -1.57 -2.17 1.17; Ga 19: 2.84 0.24 -0.93; O 123: -1.39 -0.02 2.71; Zn 45: -2.52 1.74 -0.26; O 96: 1.12 -2.81 -0.55; O 105: -1.38 -2.01 -1.93; O 94: 2.95 -0.81 0.58; O 138: 1.14 -1.55 2.64; Ga 22: -0.70 -1.75 2.73; O 117: -3.45 0.03 -0.28; Zn 57: 1.86 -2.80 1.27; Zn 30: -2.98 -0.88 -1.95; Zn 54: -3.24 -1.01 1.40; Zn 58: 2.81 0.13 2.38; O 153: 1.27 3.61 -0.56", "about_this_form": ["This form came from a search for H on metal, which usually isn't the lowest at this charge: in r²SCAN a hydroxyl beside a metal–metal bond is often lower.", "The film doesn't go back once this defect is undone, so its changes include a lasting rearrangement."], "nuclei": [{"nucleus": "²H of atom 156", "is": "an H on metal", "neighbours_(and_how_many_O_each_metal_has)": "Zn at 1.59 Å (3 O); nearest O at 2.59 and 2.66 Å", "C_Q_MHz": {"r²SCAN": 0.068, "LAK": 0.07, "HSE06": 0.07}, "η": {"r²SCAN": 0.08, "LAK": 0.08, "HSE06": 0.08}}, {"nucleus": "¹⁷O of atom 146", "is": "the most changed O within 4 Å", "neighbours_(and_how_many_O_each_metal_has)": "Ga at 1.81 Å (4 O), Ga at 1.85 Å (4 O), In at 2.52 Å (6 O)", "from_the_defect_Å": 2.66, "in_the_perfect_film": "Ga at 1.84 Å (4 O), Ga at 1.85 Å (4 O), Zn at 2.03 Å (4 O)", "moved_from_there_Å": 1.65, "in_the_perfect_film_in_r²SCAN": {"C_Q_MHz": 5.77, "η": 0.04}, "C_Q_MHz": {"r²SCAN": 4.11, "LAK": 3.91, "HSE06": 4.22}, "η": {"r²SCAN": 0.67, "LAK": 0.64, "HSE06": 0.7}}, {"nucleus": "⁶⁷Zn of atom 50", "is": "the nearest metal to an H on metal", "neighbours": "O at 1.96, 1.97 and 2.04 Å; H at 1.59 Å; nearest metal Zn at 3.02 Å", "from_the_defect_Å": 1.59, "in_the_perfect_film": "O at 1.95, 1.96, 2.00 and 2.03 Å; nearest metal Zn at 3.07 Å", "moved_from_there_Å": 0.15, "in_the_perfect_film_in_r²SCAN": {"C_Q_MHz": -5.8, "η": 0.76}, "C_Q_MHz": {"r²SCAN": -20.0, "LAK": -20.1, "HSE06": -20.8}, "η": {"r²SCAN": 0.28, "LAK": 0.29, "HSE06": 0.28}}], "other_atoms_within_4_Å": {"columns": "the atom (and its neighbours), its distance from the defect in Å, C_Q in MHz in the perfect film in r²SCAN, the same here in r²SCAN, LAK and HSE06, and η here in r²SCAN", "rows": ["Ga 16 (4 O) 2.22 14.6 30.7 31.0 31.7 0.46", "O 112 (InGa2Zn) 2.59 2.49 2.20 2.03 2.36 0.93", "Ga 18 (4 O) 2.65 -28.9 -27.0 -27.0 -28.3 0.20", "O 152 (GaZn2) 2.89 4.39 4.60 4.26 4.80 0.61", "O 154 (GaZn2) 2.89 4.80 4.73 4.49 4.86 0.65", "O 131 (GaZn3) 2.92 2.90 2.34 2.25 2.37 0.69", "Ga 19 (4 O) 3.00 9.9 -21.1 -21.1 -22.1 0.27", "O 123 (InGa2Zn, was InGa2) 3.04 4.27 4.05 3.80 4.23 0.30", "Zn 45 (4 O) 3.07 20.8 19.5 19.8 20.0 0.47", "O 96 (Zn4) 3.08 -2.02 -2.37 -2.29 -2.42 0.55", "O 105 (InZn3) 3.11 -3.46 -3.64 -3.45 -3.84 0.28", "O 94 (Ga2Zn2) 3.11 -3.85 -4.96 -4.83 -5.10 0.55", "O 138 (GaZn3) 3.27 4.26 4.38 4.17 4.52 0.31", "Ga 22 (4 O) 3.32 14.7 13.9 14.0 14.8 0.32", "O 117 (Zn4) 3.46 1.17 1.40 1.35 1.41 0.42", "Zn 57 (5 O) 3.60 -11.4 17.7 18.2 18.2 0.56", "Zn 30 (4 O) 3.67 17.6 17.6 18.1 18.0 0.51", "Zn 54 (5 O, was 4 O) 3.67 10.7 8.6 8.9 9.0 0.80", "Zn 58 (5 O) 3.68 21.1 22.0 22.4 22.3 0.57", "O 153 (InGaZn) 3.87 5.44 4.46 4.08 4.71 0.14"]}, "run_times": ["r²SCAN ground state, with core levels and field gradients, in VASP, 2 runs (156 to 157 atoms): 617 to 728 s each on 16 vCPUs (AMD EPYC, Intel Xeon).", "LAK ground state, with core levels and field gradients, in VASP (157 atoms): 648 s on 16 vCPUs (AMD EPYC).", "HSE06 ground state, with core levels and field gradients, in VASP (157 atoms): 2,710 s on 16 vCPUs (Intel Xeon)."]}